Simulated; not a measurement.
{"formula": "ZnSe", "space_group": "F-43m", "property": "point defect", "of": {"defect": "Mo on Zn's site"}, "method": {"name": "r²SCAN supercell at one k-point, searched from several starting structures in PBEsol, corrected for its size, and set against HSE06's band edges, with the energies of the states that are stable or nearly so from a larger supercell of 128 atoms", "program": "VASP 6.6.1, with our DFT code for the band edges and the permittivity, and pydefect 0.10.1 for the correction", "known_error": "Twenty-nine levels of Ti to Cu, nearly all in tetrahedral semiconductors, were 0.2 eV from measured ones on average, but both in gaps of over 3.5 eV were 0.8 too high; formation energies were 0.5 eV off for Schottky and Frenkel pairs, nearly all in halides, and a like calculation of neutral oxygen vacancies was 0.8 eV off; those tests had no larger supercell and no 4d or 5d guest."}, "notes": ["The remaining notes are on the crystal's structure and ground state.", "The gap in r²SCAN is typically 20 to 30% too narrow, by our tests."], "caution": "Some of these results are doubtful; see the notes after them.", "values": {"host_band_gap_eV": 2.42, "stable_charges": [2, 1, 0], "transition_levels": [{"charges": "+2/+1", "above_valence_band_eV": 0.9, "below_conduction_band_eV": 1.51}, {"charges": "+1/0", "above_valence_band_eV": 1.93, "below_conduction_band_eV": 0.49}], "formation_energy_with_fermi_level_at_valence_band_top_eV": {"+3": 0.83, "+2": 0.35, "+1": 1.26, "0": 3.19, "-1": 5.99}, "formation_energy_with_fermi_level_in_mid_gap_eV": 2.46, "growth_for_these_energies": {"favours_the_defect": "most", "chemical_potentials_from_elements_at_0_K_eV": {"Mo": 0.0, "Zn": -0.58}, "in_equilibrium_with": ["elemental Mo", "solid MoSe₂ from the Materials Project"]}, "unpaired_electrons": {"+2": 2, "+1": 3, "0": null}, "capture_of_a_carrier": {"charge_before": 2, "captures": "electron", "zero_phonon_line_eV": 1.51, "relaxation_energy_eV": 0.35, "mean_phonon_energy_meV": 20, "huang_rhys_factor": 17.2, "classical_barrier_to_nonradiative_capture_eV": 0.97, "emission_peak_if_radiative_eV": 1.16, "emission_width_at_300_K_eV": 0.32}}, "structure": {"cell": {"a": 5.666}, "sites": [["Zn", "4a", 0, 0, 0], ["Se", "4c", 0.25, 0.25, 0.25]], "relaxed_in": "r²SCAN", "starting_structure": "a measured one from the Crystallography Open Database"}, "ground_state": {"method": "r²SCAN", "program": "our DFT code", "energy_above_hull_meV_per_atom": 0, "magnetic_order": "none"}, "notes_on_the_results": {"notes": ["Charges from +4 to −2 were calculated, in a supercell of 54 atoms whose images lie 12.0 Å apart. There, at one mean-value k-point, away from Γ, VASP relaxed 30 defect structures with PBEsol, and then, with r²SCAN, the best at each charge that the defect held. A relaxation stops, often at its first step in the second functional, once it is predicted to gain under 4 meV more in the first or 8 meV in the second, and that gain is counted. One that runs out of steps may have up to 50 meV left. The size correction (after Kumagai and Oba) uses a static permittivity of 9.5.", "Aligned by the mean electrostatic potential, HSE06's valence-band top lies 0.33 eV below r²SCAN's, and its conduction-band bottom 0.22 eV above r²SCAN's, whose gap is 1.86 eV with the supercell's settings. Unless it is said below, a deep level stays put while those edges move, so its depth changes by that edge's shift.", "With r²SCAN, VASP also relaxed the states that are stable or nearly so in a larger supercell, of 128 atoms whose images lie 16.0 Å apart, and corrected them likewise. That changed their energies by +0.05 eV at +2, +0.07 eV at +1 and +0.03 eV at 0. The results include those changes, while the structures, the relaxation that follows a capture and any other state's energy are the first cell's. Counting from the valence-band top, the first cell alone gave (+2/+1) at 0.88 eV; (+1/0) at 1.97 eV.", "No negative state was found to be stable in the gap (though the crossing (0/−1) lies only 0.39 eV inside the conduction band).", "At a charge of +2, with two unpaired electrons and 90% of the atoms' spin on one Mo, it has 4 Se at 2.47 Å, where Zn had 4 Se at 2.45 Å. At a charge of +1, with three unpaired electrons and 91% of the atoms' spin on one Mo, it has 4 Se at 2.51 Å, where Zn had 4 Se at 2.45 Å. At a charge of 0, it has 4 Se at 2.49 Å, where Zn had 4 Se at 2.45 Å.", "At a charge of +2 the defect can capture an electron from the conduction-band bottom, which frees 1.51 eV. The atoms then move, by 4.0 amu^½ Å in mass-weighted distance, and give 0.35 eV to phonons, so the emission peaks at 1.16 eV. Of that relaxation, 0.06 eV is the correction for the cell's size, mostly for the ions' polarisation beyond it. The motion and its forces are only those within the cell. By the forces that set off that motion, the phonons' mean energy is 20 meV, and so the Huang–Rhys factor is 17. That makes the band 0.20 eV wide at half its height in the cold, and 0.32 eV at 300 K. The two states' parabolas cross 0.97 eV up, which is the classical barrier to capture without light. Any error in HSE06's gap passes into these energies. Stiff modes rule the phonons' mean energy, so the Huang–Rhys factor is a lower bound. This isn't the light of a transition within Mo's own d or f shells, which wasn't calculated. In our tests in GaN, this method's emission peaks were 0.15 to 0.9 eV too low.", "Where Mo has a partly filled d or f shell, its levels are less sure, since r²SCAN misplaces such a shell. The spin isn't settled, since in the first supercell, with two unpaired electrons the charge of 0 lies only about 0.04 eV higher than with none.", "With the Fermi level at the valence-band top, the formation energy is 1.59 eV at a charge of +4 and 9.61 eV at −2. By these runs those charges are never stable, and in a larger cell the defect may not keep them.", "The size correction reaches 1.9 eV in the first supercell, so the energy at a charge of +3 is less sure. Each charge's spin was chosen at a k-point that splits degenerate levels, and in PBEsol unless another came close there, so a higher one may be the true one. Only the nearest neighbours are listed, so longer bonds may be left out. HSE06 often makes so wide a gap too narrow, by a few tenths of an eV or, in the widest, by over 2 eV, so levels may lie further from one edge or both than is given, and one just inside the true gap may be missed. The edges' error also passes into the formation energies of charged states, and of those with a shallow or localised carrier.", "The functionals r²SCAN, HSE06 and DD-RSH-CAM agree that this defect can turn positive (a donor level), and that it is stable at a charge of +2, +1 and 0. A level counts here however deep it is, and needn't dope the crystal. Of the levels that can be compared, (+2/+1) differs most: r²SCAN, HSE06 and DD-RSH-CAM put it 37%, 33% and 32% of the way up their gaps, and differ by 5% of the gap. These results aren't independent: each hybrid starts from r²SCAN's structures and spins and tries no other charge, and r²SCAN takes HSE06's band edges.", "Across a series of dopants on Zn's site in this crystal, r²SCAN, HSE06 and DD-RSH-CAM mostly agree on the trend of the levels that all three give as values. Among 9 dopants, 42 pairs of those levels have the same charges and lie at least 5% of the gap apart in some functional, and all three put 40 of these pairs in the same order. That leaves out any level that one of them doesn't settle, on which they may agree less. On whether a dopant can turn positive, negative, both or neither anywhere in the gap, they agree for 8 of the 11 whose stable charges all three give."]}, "run_times": {"this_property": ["Our DFT code, r²SCAN single point (2 atoms, 6×6×6 k-mesh): 4 s on 4 vCPUs (Intel Xeon).", "Our DFT code, HSE06 single point (2 atoms, 6×6×6 k-mesh): 4 s on 16 vCPUs (Intel Xeon).", "Our DFT code, r²SCAN single point with band energies (2 atoms, 7×7×7 k-mesh, bands at 4 k-points): 4 s on 4 vCPUs (Intel Xeon).", "Our DFT code, r²SCAN DFPT Γ-point phonons, permittivity and Born charges with their ground state (2 atoms, 7×7×7 k-mesh, 10×10×10 k-mesh for the density and further k-points of its own for the field's response): 21 s on 4 vCPUs (Intel Xeon).", "pydefect, finite-size charge corrections, 37 runs: 1 to 3 s each on 4 vCPUs (AMD EPYC), summing to 82 s.", "Its runs, timed or not, include those on the perfect crystal, and any on an element, but not those behind its hull of competing phases."]}}